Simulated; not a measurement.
{"film": "amorphous InGaZnO₄ of low density (5.24 g/cm³)", "defect": "an oxygen vacancy", "method": "Plane-wave PAW DFT in VASP 6.6.1, with the potentials In_d, Ga_d_GW, Zn, O and H, at 450 eV, in a periodic amorphous cell of about 72 metal atoms, made self-consistent at the one k-point (¼, ¼, ¼). Each run begins with a rough one in PBEsol, which in a charged cell gives a BRMIX warning, as it starts from neutral atoms. Every run is a single point at a structure that r²SCAN relaxed in our DFT code, in a cell that a learned potential had quenched. A defect's structure is a minimum from a search about one site. It needn't be the lowest there, nor its charge the stable one. The cell has one defect for about 100 O, and a uniform background cancels any charge. Its O are matched to the perfect film's by the least movement, which also names any vacant site, and a distance from the defect is from the nearest of that site and its H. r²SCAN and LAK are meta-GGAs, and HSE06 is a screened hybrid. A shift is a core electron's binding energy, as XPS sees it, less its element's mean in the perfect cell. An initial-state shift has no hole, and is that of the depth of r²SCAN's 1s level, for the metals too. A shift with the hole comes from the cost in total energy of taking an electron from one atom's O 1s, In 3d, Ga 2p or Zn 2p shell and out of the cell, while the valence electrons relax, without spin, and the atoms and the other core electrons are held. That cost less the 1s level's depth is set against its mean over eight O, or two atoms of that metal, drawn at random from the perfect cell, and the difference is added to the initial-state shift. A defect's cell is aligned with the perfect one on the levels of the half of the atoms that lie furthest from the defect. The atoms described are any hydroxyl's O, the nearest metal to any H on metal and, where electrons are trapped, the nearby metal or pair of metals whose spheres gain most s electrons in r²SCAN. Beside an H, those must also match the metals that hold the electrons in our DFT code. If that leaves no O or no metal, the most changed one is added, which is that within 4 Å whose 1s level the defect moves most, up or down. In, Ga and Zn count as bonded to O within 2.65, 2.35 and 2.5 Å, and to H within 2.45, 2.2 and 2.25, and H to O within 1.3.", "film's_making": "The film is modelled by 8 cubic, periodic and stoichiometric cells of 168 atoms, with no surface and no hydrogen of their own. A learned potential cooled each from a melt, at 10 K/ps from 1,900 to 700 K, in a swollen box that it then released, which left it less dense, with wider voids. r²SCAN relaxed the cells to zero pressure, though a cube keeps a shear stress of about 1 GPa, and aged them: it put a vacancy (neutral, and +2) or a proton at each O, or a hydride beside each metal atom, relaxed, undid that and relaxed again, and kept any form that was over 0.04 eV lower with no O–O or metal–metal bond. A wider search can still find lower ones. A sputtered or ALD film isn't made so, and its structure may differ.", "known_errors": "An initial-state shift can have the wrong sign beside a defect: in our first 450 or so defects, r²SCAN's hole added 0.4 to 1.0 eV at a hydroxyl, and took 0.3 to 1.0 eV from a metal with trapped electrons, 0.2 ± 0.1 from a hydride's metal and 0.1 ± 0.2 from an O beside a vacancy. Beside a charged defect that was alone, with no free carriers, the shifts would be roughly 0.2 eV higher for each positive charge and lower for each negative one, which can be 100% of them, and that isn't added. The few drawn atoms leave the zero of the shifts with a hole unsure by about 0.04 eV, or 8% of a shift of 0.5 eV. In five defects' cells, a cutoff of 600 eV or four k-points moved r²SCAN's shifts by at most 0.01 eV, or 2% of their mean size. Between gases, such shifts were within about 5% of those of PySCF with all electrons, though each metal had only two or three gases. No larger cell was tried, and no second code has repeated a film.", "lab_check": "Against hydroxyls' measured O 1s shifts in eight crystalline hydroxides and oxyhydroxides, r²SCAN's were 14% (0.16 eV) off on average, mostly too small, which passes our bar of 25%. LAK's and HSE06's were 12% off. In amorphous InGaZnO₄, ZnGa₂O₄ and ZnAl₂O₄, seven separations of O 1s from a metal's line, less the same in that metal's own oxide, were 92% (0.23 eV) off in r²SCAN, which misses that bar, though the sources themselves scatter by 0.1 to 0.3 eV. The shifts of metal–metal bonds in GaSe and InSe had the right sign and were 33% too small, but are too few for a test. No shift at a vacancy or a hydride was checked.", "series": "XPS shifts: oxygen vacancies in amorphous InGaZnO₄ of low density (5.24 g/cm³)", "cell": {"name": "cell 4, site 95", "atoms_with_no_defect": "In24 Ga24 Zn24 O96", "side_Å": 13.5, "film's_density_g/cm³": 5.24}, "charge": "+2", "metals_about_the_vacant_site_in_the_perfect_film": "InGaZn", "atoms_within_4_Å_of_the_defect_or_described_below,_by_their_numbers_in_this_cell,_xyz_in_Å": "the vacant site: 0.00 0.00 0.00; In 8: 2.02 -0.90 0.74; Zn 67: -2.29 -0.35 -0.65; O 87: -1.36 0.68 -1.89; O 163: 2.02 1.25 0.65; O 112: 0.83 -1.16 2.33; Ga 29: 0.69 2.42 1.18; In 23: 0.01 2.27 -2.04; O 91: -0.17 1.66 2.58; O 108: -0.26 3.13 -0.16; Ga 45: -0.18 -0.06 3.36; O 125: -2.40 -2.33 -0.70; O 104: -3.42 -0.22 0.94; O 117: 1.70 1.35 -2.83; O 161: 3.35 -1.13 -0.78; O 77: 2.09 -3.09 0.77", "atoms": [{"line": "O 1s of atom 163", "is": "the most changed O within 4 Å", "neighbours_(and_how_many_O_each_metal_has)": "Ga at 1.85 Å (4 O), Zn at 1.94 Å (4 O), In at 2.15 Å (4 O)", "from_the_defect_Å": 2.47, "in_the_perfect_film": "Ga at 1.84 Å (4 O), Zn at 1.89 Å (4 O), In at 2.20 Å (5 O)", "moved_from_there_Å": 0.23, "initial-state_shift_in_r²SCAN_eV": 0.93, "of_which_the_change_from_the_perfect_film_eV": 1.24, "shift_with_the_hole_eV": {"r²SCAN": 0.88, "LAK": 0.9, "HSE06": 0.96}}, {"line": "In 3d of atom 8", "is": "the most changed metal within 4 Å", "neighbours": "O at 2.00, 2.03, 2.15 and 2.20 Å; nearest metal Zn at 3.11 Å", "from_the_defect_Å": 2.33, "in_the_perfect_film": "O at 2.08, 2.10, 2.11, 2.20 and 2.21 Å; nearest metal Ga at 2.90 Å", "moved_from_there_Å": 0.27, "initial-state_shift_in_r²SCAN_eV": 1.24, "of_which_the_change_from_the_perfect_film_eV": 1.16, "shift_with_the_hole_eV": {"r²SCAN": 1.18, "LAK": 1.17, "HSE06": 1.33}}], "other_atoms_within_4_Å": {"columns": "the atom (and its neighbours), its distance from the defect in Å, its initial-state shift in r²SCAN, and the change in that from the perfect film, in eV", "rows": ["Zn 67 (4 O) 2.40 0.81 1.04", "O 87 (InGaZn) 2.42 0.18 0.64", "O 112 (In2Ga) 2.73 0.52 0.73", "Ga 29 (4 O) 2.78 1.02 1.04", "In 23 (5 O) 3.05 0.14 0.18", "O 91 (Ga2Zn) 3.07 0.87 0.46", "O 108 (In2Ga) 3.15 0.79 0.43", "Ga 45 (4 O) 3.37 0.30 0.34", "O 125 (GaZn3) 3.41 0.02 0.01", "O 104 (InZn3) 3.56 0.52 0.29", "O 117 (In2Zn) 3.57 0.36 0.17", "O 161 (In2Zn2) 3.62 0.89 0.40", "O 77 (In3Zn) 3.81 0.24 0.25"]}, "initial-state_shifts_in_r²SCAN_of_the_cell's_95_O": {"mean_change_from_the_perfect_film_of_the_10_within_4_Å_eV": 0.46, "greatest_eV": {"here": 1.83, "at_the_same_sites_in_the_perfect_film": 0.77}, "number_over_+0.8_eV": {"here": 5, "at_the_same_sites_in_the_perfect_film": 0}}, "rough_addition_to_the_shifts_beside_the_defect_if_it_were_alone,_with_no_background_or_free_carriers,_as_a_point_charge_in_the_film's_calculated_static_permittivity_eV": 0.49, "mean_seconds_for_one_hole_on_16_vCPUs,_with_the_last_two_starting_from_r²SCAN's_orbitals": {"the start in PBEsol": 258, "r²SCAN": 400, "LAK": 388, "HSE06": 2484}, "run_times": ["r²SCAN ground state, with core levels and field gradients, in VASP, 2 runs (167 to 168 atoms): 655 to 740 s each on 16 vCPUs (AMD EPYC, Intel Xeon).", "single points with a core hole in r²SCAN, then LAK, then HSE06, in VASP, 2 runs (167 atoms): 3,422 to 3,642 s each on 16 vCPUs (Intel Xeon).", "LAK ground state, with core levels and field gradients, in VASP (167 atoms): 1,007 s on 16 vCPUs (AMD EPYC).", "HSE06 ground state, with core levels and field gradients, in VASP (167 atoms): 3,432 s on 16 vCPUs (AMD EPYC)."]}